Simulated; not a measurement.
{"formula": "AuIn2", "space_group": "Fm-3m", "property": "surface energy and work function", "of": {"face": "(1 1 0)", "termination": "half a plane of AuIn2, with AuIn2 at 2.32 Å beneath it as cut"}, "method": {"name": "r²SCAN on a slab", "program": "dft", "known_error": "In our r²SCAN tests, work functions were 0.2 eV too low on average and up to 0.7 (37 faces of 16 crystals), and five elements' mean surface energies within 21% of measurement; compounds' are untested."}, "notes": ["The surface stress is rough: in our test on one face of a metal, it went from 0.8 to 1.9 N/m with the mesh and the thickness.", "The cut leaves half of one plane on each side, and a face that ends in a whole plane can have very different values.", "The cut breaks 16.4 In–In (3.29 Å) and 13.1 Au–In (2.85 Å) bonds per nm², for the two new faces together.", "The slab is bare and stoichiometric. A learned potential (PET-OMat) chose its cut and starting positions, from which r²SCAN relaxed it. A reconstruction may have been missed, and no other thickness was tried.", "The values leave out spin–orbit coupling."], "values": {"surface_energy_J_per_m2": 0.71, "work_function_eV": 4.18, "tensile_surface_stress_averaged_over_directions_N_per_m": 0.8, "outer_atoms_move_out_from_slab_middle_A": {"Au": -0.28, "In": -0.12}}, "structure": {"cell": {"a": 6.571}, "sites": [["Au", "4a", 0, 0, 0], ["In", "8c", 0.25, 0.25, 0.25]], "relaxed_in": "r²SCAN", "starting_structure": "a measured one from the Crystallography Open Database", "slab": {"atoms": 42, "thickness_A": 16.3, "surface_cell": {"a": 4.65, "b": 13.14, "gamma": 90.0}}}, "ground_state": {"method": "r²SCAN", "program": "dft", "energy_above_hull_meV_per_atom": 0, "magnetic_order": "none"}, "notes_on_the_results": {"notes": ["Another cut of this face gives 0.69 J/m²."]}, "run_times": {"this_property": ["The learned potential PET-OMat, first guess at the structure, which DFT may not use (3 atoms): 8 s on 4 vCPUs (AMD EPYC).", "The learned potential PET-OMat, screening and relaxations of candidate slabs, 3 runs (at most 112 atoms): from 28 s (1 face) to 87 s (8 faces) on 16 vCPUs (Intel Xeon), summing to 2.4 min.", "r²SCAN relaxation in a fixed cell, 4 runs (cell with vacuum): from 26 s (12 atoms, 64 k-points, 4 steps) to 6.6 min (42 atoms, 24 k-points, 3 steps) on 16 vCPUs (AMD EPYC), summing to 14 min.", "r²SCAN single point, 4 runs: from 34 s (3 atoms, 2,592 k-points) to 66 s (3 atoms, 3,024 k-points) on 4 vCPUs, summing to 3.1 min.", "r²SCAN single point, 4 runs: from 55 s (21 atoms, 108 k-points, cell with vacuum) to 3.3 min (42 atoms, 60 k-points, cell with vacuum) on 16 vCPUs, summing to 7.0 min.", "Together these used 6.6 vCPU-hours.", "These runs were for 4 cuts of its faces together."]}}